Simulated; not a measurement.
{"title": "Cl₂ breaking the Si–N back bond of (*N)₂SiF₂, on β-Si₃N₄(0001) with 6.0 NH₂ and 6.0 NH per nm² (after 1 HF)", "sort": "cleavage of a back bond", "process": "chemical etching, by neutral molecules or atoms in a vacuum, with no ions, light or solvent", "equation": "(*N)₂SiF₂ + Cl₂(g) → (*N)SiClF₂ + *NCl", "notation": "A star marks an atom that is bound to the rest of the solid, a dot a dangling bond, and (g) one molecule or atom in the gas.", "surface": "β-Si₃N₄(0001) with 6.0 NH₂ and 6.0 NH per nm². On the reacting Si atom, F took the place of NH₂. The surface had already been through (*N)₂(*NH)SiF + HF(g) → (*N)₂SiF₂···*NH₂. Each earlier step gave the lowest such product that a search found, whatever its barrier. The reacting atom also has a dative bond to *NH₂, which the step's equation leaves out.", "molecules": ["Cl₂, chlorine"], "series": [{"series": "A molecule breaks one of a surface atom's bonds (the proton's relay: none; the surface: β-Si₃N₄(0001) with 6.0 NH₂ and 6.0 NH per nm²; the site: 1; the bond: to *N (a back bond); the atom's end groups: F₂; the atom's bonds to the solid: 2; the earlier steps: 1 × HF)", "what_changes": "the etchant", "here": "Cl₂"}, {"series": "A molecule breaks one of a surface atom's bonds (the etchant: Cl₂; the proton's relay: none; the atom's end groups: F₂; the atom's bonds to the solid: 2; the earlier steps: 1 × HF; the kind of bond: one to the solid)", "what_changes": "the surface and its site", "here": "β-Si₃N₄(0001) with 6.0 NH₂ and 6.0 NH per nm²; site 1; (*N)₂SiF₂; bond to *N (a back bond)"}, {"series": "A molecule breaks one of a surface atom's bonds (the etchant: Cl₂; the proton's relay: none; the surface: β-Si₃N₄(0001) with 6.0 NH₂ and 6.0 NH per nm²; the site: 1; the atom's end groups at first: F; the kind of bond: one to the solid; the earlier steps' gas: HF)", "what_changes": "the number of earlier steps on that atom", "here": "1, (*N)₂SiF₂, bond to *N (a back bond)"}], "method": {"slab": "The slab was cut from the bulk crystal, with five atomic planes. Its lowest layers are held at the bulk's places, and their cut bonds are capped with H. Its top was annealed with the learned potential PET-MAD-S 1.6, and r²SCAN+rVV10 then chose among several forms. For this record DFT relaxed all but the 60 held atoms of the slab's 159 (Si₄₅N₆₈H₄₄F₂), in a periodic cell of 13.16 by 13.16 Å at 120° (1.50 nm²) that is 25 Å high.", "dft": "Plane-wave PAW DFT, with a cutoff of 570 eV (around which the plane waves fade out), the Γ point alone, Gaussian smearing of 0.01 eV and a dipole correction. Each gas is one molecule in a box, at the same cutoff. Structures were converged on r²SCAN+rVV10's own forces, to 0.03 eV/Å unless a doubt says otherwise, by our optimiser, in which a learned potential only chooses the next point. Each energy is then a single point with a search for lower electronic states, magnetic ones included. The values in HSE06-D3(BJ), rev-vdW-DF2, RPBE and ωB97M-V are such single points on r²SCAN+rVV10's structures, and not those methods' own minima or saddles. RPBE has no dispersion term, so can put a state that dispersion binds, as it does a large adsorbed molecule, far too high.", "search": "Paths were searched with the potential PET-MAD (PET-MAD-S 1.6, learned from r²SCAN without spin), with D3(BJ) added. From 2 choices of reacting atoms it relaxed 154 poses with the bonds half made, tried to climb from 5 of them to saddles, and drove the bonds from 42 other starts, and found 13 paths, repeats included. 3 of the lowest paths were then tried in DFT. The record gives one that runs downhill from the gas if there is one, and otherwise the lowest, preferring those without side reactions. Each saddle has a negative curvature in DFT, and was followed down on both sides. A lower path, or another reaction altogether, may exist. Any barrier between the gas and the path's start wasn't searched for in DFT. Beside those counts, a second search from 23 new starts, with another learned potential, offered DFT two further paths. The path that is given came from it. Paths that begin after some other reaction were refused. That was so for 1 of the first search's tries, so another reaction may come first. The lowest product was also sought by a second search, from new starts.", "zero_point_terms": "They are harmonic, from the vibrations of 13 atoms at and around the reacting bonds, with all the others held.", "warnings": "The optimiser's points go through the program's interface for dynamics, which can warn of a trajectory's energy whenever the search jumps to an unrelated structure. A real change of electronic state at a given structure shows against its single point, and is then listed as a doubt."}, "known_errors": ["Where 17 saddles from the same search were set against experiments, mostly for small molecules on silicon and metals, r²SCAN+rVV10's energy from the gas was off by 0.38 eV on average (70% of their mean size), and too low in 16. Against seven measured activation energies of eliminations from silanes, halodisilanes and germanes in the gas, r²SCAN+rVV10 with zero-point terms was off by 0.18 eV on average (8%), and missed our mark on the changes between like reactions (0.28 eV off, or about 100% of their mean size). On those molecules ωB97M-V (7%) and CCSD(T) (5%) met our marks. The highest step of one atom's removal didn't predict the measured activation energies of eight whole etches of Si and SiO₂, and missed our mark. Three of those, all by halogens or their atoms, had a stage for which no path to a stable product was found, and the other five were off by 0.8 eV on average (about 80%).", "In a random 44 steps with a whole barrier, a harder search from another seed moved that by a mean 0.04 eV (3%), and lowered no highest saddle by over 0.05 eV, but in two it found only a barrier 0.3 or 0.5 eV (5 or 48%) higher. Of eight with a partial or stray path, it lowered one by 1.05 eV (75% of those barriers' mean). Of 11 with no barrier, it gave a saddle in one. ", "Energies are electronic ones, extrapolated to no smearing, with no zero-point, thermal or entropy terms and no spin–orbit coupling. They hold for this slab and coverage, and the slab's size wasn't varied for this case.", "A surface that earlier steps prepared may not be in its lowest form. "], "doubts": ["In this step both of the molecule's halves form new bonds. A step in which one atom is taken and the rest escapes as a radical wasn't searched, and may be easier.", "The crystal's own narrow channels run straight through the slab, to its held back.", "Some of these results are doubtful; see the notes after them."], "reacting_bonds": {"mechanism_searched": "The reacting Si atom gains Cl, and the N atom from which it parts gains Cl.", "site_and_mechanism": "directly", "bonds_to_form": ["Si85–Cl160", "N94–Cl161"], "bonds_to_break": ["Cl160–Cl161", "Si85–N94"]}, "outcome": "Two saddles were found on the path.", "values": [{"quantity": "barrier", "definition": "The energy of saddle 1 less that of the adsorbed complex. It's the path's largest rise from a minimum to a later saddle. The path itself starts 0.36 eV above the latter, and no barrier between those two was calculated. Each method takes its own largest such value, among the sound states that it calculated, so in RPBE it's from the adsorbed complex to saddle 2.", "eV": {"r²SCAN+rVV10": 1.46, "HSE06-D3(BJ)": 1.5, "rev-vdW-DF2": 1.46, "RPBE": 1.89, "ωB97M-V": 1.34}, "agreement": "The slab's 4 methods with dispersion span 0.16 eV, or 11% of r²SCAN+rVV10's value.", "zero_point_term_to_add_eV": {"r²SCAN+rVV10": -0.04}}, {"quantity": "saddle's energy from the gas", "definition": "The energy of saddle 1 less that of the reactants apart. It's negative where the saddle lies below the gas's level. Each method takes its own largest such value, among the sound states that it calculated, so in RPBE it's from the reactants apart to saddle 2.", "eV": {"r²SCAN+rVV10": 0.86, "HSE06-D3(BJ)": 1.08, "rev-vdW-DF2": 0.87, "RPBE": 1.96, "ωB97M-V": 1.15}, "agreement": "The slab's 4 methods with dispersion agree on the sign, and span 0.29 eV, or 34% of r²SCAN+rVV10's value. RPBE, without dispersion, has the same sign as r²SCAN+rVV10.", "zero_point_term_to_add_eV": {"r²SCAN+rVV10": -0.01}}, {"quantity": "reverse barrier", "definition": "The energy of saddle 1 less that of intermediate 1. It's the largest such rise on the way back from the path's end.", "eV": {"r²SCAN+rVV10": 1.05, "HSE06-D3(BJ)": 1.18, "rev-vdW-DF2": 0.87, "RPBE": 0.7, "ωB97M-V": 1.29}, "agreement": "The slab's 4 methods with dispersion span 0.42 eV, or 40% of r²SCAN+rVV10's value.", "zero_point_term_to_add_eV": {"r²SCAN+rVV10": -0.03}}, {"quantity": "largest rise", "definition": "Each method's own largest rise from one state to a later one, between the reactants and the products, among the states that it calculated. In r²SCAN+rVV10 it's from the adsorbed complex to saddle 1.", "eV": {"r²SCAN+rVV10": 1.46, "HSE06-D3(BJ)": 1.5, "rev-vdW-DF2": 1.46, "RPBE": 2.02, "ωB97M-V": 1.34}, "agreement": "The slab's 4 methods with dispersion span 0.16 eV, or 11% of r²SCAN+rVV10's value.", "zero_point_term_to_add_eV": {"r²SCAN+rVV10": -0.04}}, {"quantity": "adsorption energy", "definition": "The energy of the adsorbed complex less that of the reactants apart. It's negative where the gas binds, before it reacts. Only places near the reacting sites were searched.", "eV": {"r²SCAN+rVV10": -0.6, "HSE06-D3(BJ)": -0.42, "rev-vdW-DF2": -0.59, "RPBE": 0.07, "ωB97M-V": -0.2}, "agreement": "The slab's 4 methods with dispersion agree on the sign, and span 0.40 eV, or 67% of r²SCAN+rVV10's value. RPBE, without dispersion, has the opposite sign to r²SCAN+rVV10.", "zero_point_term_to_add_eV": {"r²SCAN+rVV10": 0.03}}, {"quantity": "reaction energy", "definition": "The energy of the path's end less that of the reactants apart. It's negative where the step releases energy. The product is the minimum in which this path ends, and may not be the lowest.", "eV": {"r²SCAN+rVV10": 0.61, "HSE06-D3(BJ)": 0.7, "rev-vdW-DF2": 0.78, "RPBE": 2.02, "ωB97M-V": 0.64}, "agreement": "The slab's 4 methods with dispersion agree on the sign, and span 0.17 eV, or 28% of r²SCAN+rVV10's value. RPBE, without dispersion, has the same sign as r²SCAN+rVV10.", "zero_point_term_to_add_eV": {"r²SCAN+rVV10": 0.03}}], "rate_constants": {"about": "log₁₀ of rates in s⁻¹ over one saddle at one site, by harmonic transition-state theory. Each takes its method's energies, and r²SCAN+rVV10's quantum vibrations of the atoms that the zero-point terms cover, with those under 50 cm⁻¹ raised to that. The spread is that of the methods with dispersion. It isn't the whole error, since tunnelling, other paths, anharmonic motion and the other atoms' entropy are left out. None is given where a barrier is too low for the theory, or from a molecule that the method binds by under 3kT. They haven't been checked against measurements, and aren't rates of growth or etching.", "tables": [{"of": "From the gas over saddle 1. It's for a free site and an ideal gas at 1 Torr, and holds while adsorbed molecules mostly desorb again. None is given where they would mostly fill the site. In RPBE another of the path's rises is larger, so there the step can be slower than this.", "rates": [{"celsius": 25, "log10_per_second": {"r²SCAN+rVV10": -12.9, "HSE06-D3(BJ)": -16.6, "rev-vdW-DF2": -13.1, "RPBE": -27.9, "ωB97M-V": -17.7}, "spread_in_decades": 4.8}, {"celsius": 250, "log10_per_second": {"r²SCAN+rVV10": -6.5, "HSE06-D3(BJ)": -8.6, "rev-vdW-DF2": -6.6, "RPBE": -15.0, "ωB97M-V": -9.2}, "spread_in_decades": 2.7}, {"celsius": 600, "log10_per_second": {"r²SCAN+rVV10": -2.9, "HSE06-D3(BJ)": -4.2, "rev-vdW-DF2": -3.0, "RPBE": -8.0, "ωB97M-V": -4.5}, "spread_in_decades": 1.6}]}, {"of": "From the adsorbed complex over saddle 1. The molecule can desorb instead, so this doesn't rank gases by how readily they react.", "rates": [{"celsius": 25, "log10_per_second": {"r²SCAN+rVV10": -11.7, "HSE06-D3(BJ)": -12.5, "rev-vdW-DF2": -11.8, "RPBE": null, "ωB97M-V": -9.8}, "spread_in_decades": 2.7}, {"celsius": 250, "log10_per_second": {"r²SCAN+rVV10": -1.4, "HSE06-D3(BJ)": -1.8, "rev-vdW-DF2": -1.4, "RPBE": null, "ωB97M-V": -0.3}, "spread_in_decades": 1.5}, {"celsius": 600, "log10_per_second": {"r²SCAN+rVV10": 4.2, "HSE06-D3(BJ)": 3.9, "rev-vdW-DF2": 4.2, "RPBE": null, "ωB97M-V": null}}]}, {"of": "Backwards from intermediate 1 over saddle 1.", "rates": [{"celsius": 25, "log10_per_second": {"r²SCAN+rVV10": -4.5, "HSE06-D3(BJ)": -6.9, "rev-vdW-DF2": -1.6, "RPBE": 1.4, "ωB97M-V": -8.6}, "spread_in_decades": 7.0}, {"celsius": 250, "log10_per_second": {"r²SCAN+rVV10": 2.9, "HSE06-D3(BJ)": 1.6, "rev-vdW-DF2": 4.6, "RPBE": 6.3, "ωB97M-V": 0.6}, "spread_in_decades": 4.0}, {"celsius": 600, "log10_per_second": {"r²SCAN+rVV10": 6.9, "HSE06-D3(BJ)": 6.1, "rev-vdW-DF2": 7.9, "RPBE": 8.9, "ωB97M-V": 5.5}, "spread_in_decades": 2.4}]}]}, "notes": ["Where two minima follow each other on the path, the saddle between them wasn't located. They can differ in conformation or in bonding.", "A separate search over sites and conformers found no product of this equation alone that lies more than 0.05 eV below this path's."], "states": {"about": "All of these are r²SCAN+rVV10's, unless a key names another method. An atom's number is its place in the cell, and a bonded neighbour is any atom within about 1.3 times the sum of the covalent radii, which at a saddle can be a mere contact. Energies count from the surface before the step, with any arriving gas far away. An imaginary wavenumber is from DFT's curvature along a direction that the optimiser's model gave, so its size is a lower limit. Stiff vibrations are the harmonic ones above 1300 cm⁻¹, of the atoms around the reacting bonds alone. A slab's gap and edges are those of the whole thin slab at its k-points, surface states and underside included, so they aren't the material's own. Where a molecule has no bound empty level, its LUMO is a state of its box. The dipole is the whole cell's, and is positive where its positive end is on top.", "in_order": [{"state": "the surface before the step", "is": "a minimum", "lengths_Å": {"Si85–N94": 1.73}, "stiff_vibrations_per_cm": [1310, 1628, 2920, 3137], "bonded_neighbours_Å": {"Si85": "F157 1.67, F158 1.70, N94 1.73, N79 1.83, N99 1.89", "N94": "Si91 1.73, Si85 1.73, Si88 1.73"}, "bader_charges_e": {"Si85": 3.28, "N94": -2.4}, "gap_eV": {"r²SCAN+rVV10": 3.89, "HSE06-D3(BJ)": 4.43}, "band_edges_from_the_vacuum_eV": {"r²SCAN+rVV10": {"highest_filled": -4.59, "lowest_empty": -0.7}, "HSE06-D3(BJ)": {"highest_filled": -5.19, "lowest_empty": -0.77}}, "dipole_e_Å": 0.47}, {"state": "the arriving gas", "is": "a molecule of Cl₂", "lengths_Å": {"Cl160–Cl161": 1.99}, "bonded_neighbours_Å": {"Cl160": "Cl161 1.99", "Cl161": "Cl160 1.99"}, "bader_charges_e": {"Cl160": 0.0, "Cl161": 0.0}, "homo_lumo_gap_eV": {"r²SCAN+rVV10": 3.47, "HSE06-D3(BJ)": 4.75}}, {"state": "the adsorbed complex", "is": "a minimum off the path, the lowest that was found with the gas whole, which may lie at another site", "energy_eV": -0.6, "lengths_Å": {"Cl160–Cl161": 2.17, "Cl161–N133": 2.26, "Cl161–H125": 2.44}, "stiff_vibrations_per_cm": [1661, 3143, 3177], "bonded_neighbours_Å": {"H125": "N101 1.02", "N133": "H135 1.02, H137 1.02, Si86 1.78", "Cl160": "Cl161 2.17", "Cl161": "Cl160 2.17"}, "bader_charges_e": {"H125": 0.42, "N133": -1.38, "Cl160": -0.28, "Cl161": -0.03, "sum over the atoms from the gas": -0.31}, "gap_eV": {"r²SCAN+rVV10": 2.0, "HSE06-D3(BJ)": 2.98}, "dipole_e_Å": -0.05}, {"state": "the path's start", "is": "a minimum", "energy_eV": -0.24, "lengths_Å": {"Si85–Cl160": 5.03, "N94–Cl161": 2.78, "Cl160–Cl161": 2.07, "Si85–N94": 1.82}}, {"state": "saddle 1", "is": "a saddle", "energy_eV": 0.86, "lengths_Å": {"Si85–Cl160": 4.34, "N94–Cl161": 1.91, "Cl160–Cl161": 2.97, "Si85–N94": 2.02}, "angles_deg": {"Cl161–Cl160–Si85": 37, "N94–Si85–Cl160": 78, "Cl160–Cl161–N94": 127, "Si85–N94–Cl161": 84}, "imaginary_wavenumber_per_cm": 99, "stiff_vibrations_per_cm": [1614, 2792, 3282], "bonded_neighbours_Å": {"Si85": "F157 1.64, F158 1.65, N79 1.74, N99 1.87, N94 2.02, Cl161 2.64", "N94": "Si88 1.88, Si91 1.89, Si85 2.02, Cl161 1.91", "Cl160": "none", "Cl161": "N94 1.91, Si85 2.64"}, "bader_charges_e": {"Si85": 3.27, "N94": -1.69, "Cl160": -0.74, "Cl161": -0.05, "sum over the atoms from the gas": -0.79}, "gap_eV": {"r²SCAN+rVV10": 1.63, "HSE06-D3(BJ)": 2.5}, "dipole_e_Å": -0.78}, {"state": "intermediate 1", "is": "a minimum", "energy_eV": -0.18, "lengths_Å": {"Si85–Cl160": 4.9, "N94–Cl161": 1.77, "Cl160–Cl161": 4.06, "Si85–N94": 3.4}, "stiff_vibrations_per_cm": [1595, 3132, 3201], "bonded_neighbours_Å": {"Si85": "F157 1.59, F158 1.59, N79 1.71, N99 1.87, N103 2.07", "N94": "Cl161 1.77, Si91 1.78, Si88 1.81", "Cl160": "none", "Cl161": "N94 1.77"}, "bader_charges_e": {"Si85": 3.29, "N94": -1.59, "Cl160": -0.8, "Cl161": -0.01, "sum over the atoms from the gas": -0.81}, "gap_eV": {"r²SCAN+rVV10": 3.47, "HSE06-D3(BJ)": 4.64}, "dipole_e_Å": -0.52, "other_bonds_since_the_reactants": "Si85–N103 formed"}, {"state": "intermediate 2", "is": "a minimum", "energy_eV": 0.46, "lengths_Å": {"Si85–Cl160": 3.86, "N94–Cl161": 1.77, "Cl160–Cl161": 4.62, "Si85–N94": 3.42}, "other_bonds_since_the_reactants": "Si85–N103 formed"}, {"state": "saddle 2", "is": "a saddle", "energy_eV": 0.64, "lengths_Å": {"Si85–Cl160": 2.76, "N94–Cl161": 1.77, "Cl160–Cl161": 3.68, "Si85–N94": 3.43}, "angles_deg": {"Cl161–Cl160–Si85": 68, "N94–Si85–Cl160": 96, "Cl160–Cl161–N94": 111, "Si85–N94–Cl161": 83}, "imaginary_wavenumber_per_cm": 92, "stiff_vibrations_per_cm": [1559, 3221, 3379], "bonded_neighbours_Å": {"Si85": "F157 1.60, F158 1.61, N79 1.77, N99 1.89, N103 2.02", "N94": "Cl161 1.77, Si91 1.77, Si88 1.80", "Cl160": "none", "Cl161": "N94 1.77"}, "bader_charges_e": {"Si85": 3.27, "N94": -1.59, "Cl160": -0.77, "Cl161": -0.02, "sum over the atoms from the gas": -0.79}, "gap_eV": {"r²SCAN+rVV10": 3.38, "HSE06-D3(BJ)": 4.55}, "dipole_e_Å": -0.27, "other_bonds_since_the_reactants": "Si85–N103 formed"}, {"state": "the path's end", "is": "a minimum", "energy_eV": 0.61, "lengths_Å": {"Si85–Cl160": 2.38, "N94–Cl161": 1.77, "Cl160–Cl161": 3.58, "Si85–N94": 3.44}, "stiff_vibrations_per_cm": [1573, 3215, 3426], "bonded_neighbours_Å": {"Si85": "F158 1.62, F157 1.63, N79 1.82, N99 1.91, N103 2.02, Cl160 2.38", "N94": "Cl161 1.77, Si91 1.77, Si88 1.80", "Cl160": "Si85 2.38", "Cl161": "N94 1.77"}, "bader_charges_e": {"Si85": 3.26, "N94": -1.58, "Cl160": -0.77, "Cl161": -0.03, "sum over the atoms from the gas": -0.8}, "gap_eV": {"r²SCAN+rVV10": 3.28, "HSE06-D3(BJ)": 4.43}, "dipole_e_Å": 0.04, "other_bonds_since_the_reactants": "Si85–N103 formed"}]}, "structures": {"about": "Positions in Å of the reacting groups and the atoms that hold them, with the vacuum along +z. The minima and saddles are r²SCAN+rVV10's. The slab is periodic in its plane, so two bonded atoms may be printed a cell apart.", "the path's start": "N79 1.89 1.35 11.60; Si85 1.56 1.96 13.22; Si88 3.89 4.01 13.04; Si91 1.16 5.12 13.03; N94 2.15 3.68 13.31; N99 -0.24 2.57 12.96; N103 2.19 -1.10 12.91; F157 2.87 1.35 14.04; F158 0.72 0.92 14.24; Cl160 1.86 3.09 18.11; Cl161 2.04 3.33 16.06", "saddle 1": "N79 1.88 1.32 11.58; Si85 1.44 1.81 13.19; Si88 3.95 4.03 13.06; Si91 1.09 5.24 13.06; N94 2.13 3.69 13.38; N99 -0.26 2.57 13.01; N103 2.25 -1.16 12.88; F157 2.75 1.27 14.03; F158 0.59 0.61 13.94; Cl160 -0.86 3.25 16.58; Cl161 1.78 3.43 15.24", "saddle 2": "N79 1.85 1.18 11.50; Si85 1.15 0.86 13.09; Si88 3.94 4.10 13.09; Si91 1.11 5.42 13.14; N94 2.20 4.09 13.55; N99 0.00 2.34 12.98; N103 2.11 -0.92 12.95; F157 2.35 1.33 14.04; F158 -0.16 -0.05 12.91; Cl160 0.42 0.42 15.71; Cl161 2.10 3.66 15.26", "the path's end": "N79 1.85 1.19 11.52; Si85 1.15 0.84 13.16; Si88 3.96 4.11 13.08; Si91 1.11 5.41 13.14; N94 2.22 4.09 13.54; N99 0.00 2.36 12.98; N103 2.10 -0.93 12.96; F157 2.46 1.35 13.97; F158 -0.15 -0.04 12.74; Cl160 0.50 0.45 15.42; Cl161 2.10 3.65 15.24"}, "notes_on_the_results": {"doubts": ["Intermediate 2 lies 0.64 eV above intermediate 1. No path up to it was converged, so a higher saddle may lie there."]}, "run_times": ["r²SCAN+rVV10 relaxation, with the learned potential PET-MAD choosing the steps, 14 runs (157 to 161 atoms): 32 to 571 s each on 16 vCPUs (AMD EPYC, AMD EPYC 9755, Intel Xeon 6975P-C).", "r²SCAN+rVV10 single point, with a search for lower electronic states, 29 runs (157 to 161 atoms): 48 to 943 s each on 16 vCPUs (AMD EPYC, AMD EPYC 9755, Intel Xeon, Intel Xeon 6975P-C).", "search for the lowest product with the learned potential PET-MAD and D3(BJ), 5 runs (159 to 161 atoms): 512 to 1,120 s each on 16 vCPUs (AMD EPYC).", "r²SCAN+rVV10 relaxation of a molecule in the DFT code, with the learned potential PET-MAD choosing the steps, 2 runs (2 atoms): 11 to 18 s each on 8 vCPUs (AMD EPYC).", "r²SCAN+rVV10 single point of a molecule in the DFT code, with a search for lower electronic states, 2 runs (2 atoms): 17 to 18 s each on 8 vCPUs (AMD EPYC).", "relaxations with the learned potential PET-MAD and D3(BJ) (159 atoms): 1,196 s on 8 vCPUs (AMD EPYC).", "search for the step's paths with the learned potential PET-MAD and D3(BJ) (161 atoms): 13,224 s on 16 vCPUs (AMD EPYC).", "starts for a second search with the learned potential PET-MAD and D3(BJ) (161 atoms): 457 s on 8 vCPUs (Intel Xeon).", "searches for saddles and their ends with a learned potential, and not DFT (161 atoms): 212 s on one shared H100.", "single points on a second search's paths with the learned potential PET-MAD and D3(BJ) (161 atoms): 90 s on 4 vCPUs (Intel Xeon).", "r²SCAN+rVV10 search for saddles and their ends in the DFT code, with the learned potential PET-MAD choosing the steps, 2 runs (161 atoms): 7,301 to 8,677 s each on 16 vCPUs (Intel Xeon, Intel Xeon 6975P-C).", "first guesses at the step's saddles with the learned potential PET-MAD and D3(BJ) (161 atoms): 852 s on 16 vCPUs (AMD EPYC).", "relaxations with a learned potential, and not DFT (161 atoms): 58 s on one shared H100.", "checks of the proposed structures with the learned potential PET-MAD and D3(BJ) (161 atoms): 40 s on 8 vCPUs (AMD EPYC).", "rev-vdW-DF2 single point of a molecule in the DFT code, with a search for lower electronic states (2 atoms): 14 s on 8 vCPUs (AMD EPYC).", "RPBE single point of a molecule in the DFT code, with a search for lower electronic states (2 atoms): 6 s on 8 vCPUs (AMD EPYC).", "HSE06-D3(BJ) single point of a molecule in the DFT code, with a search for lower electronic states (2 atoms): 15 s on 8 vCPUs (AMD EPYC).", "ωB97M-V single point of a molecule in the DFT code, with a search for lower electronic states (2 atoms): 20 s on 8 vCPUs (AMD EPYC).", "rev-vdW-DF2 single point, with a search for lower electronic states, 2 runs (159 to 161 atoms): 32 to 46 s each on 16 vCPUs (AMD EPYC).", "RPBE single point, with a search for lower electronic states, 2 runs (159 to 161 atoms): 24 to 89 s each on 16 vCPUs (AMD EPYC, Intel Xeon 6975P-C).", "HSE06-D3(BJ) single point, with a search for lower electronic states (159 atoms): 19 s on one H200.", "ωB97M-V single point, with a search for lower electronic states (159 atoms): 28 s on one H200.", "rev-vdW-DF2 single points on 4 structures in the DFT code, with a search for lower electronic states (161 atoms): 332 s on 16 vCPUs (Intel Xeon).", "RPBE single points on 4 structures in the DFT code, with a search for lower electronic states (161 atoms): 143 s on 16 vCPUs (AMD EPYC).", "HSE06-D3(BJ) single points on 4 structures in the DFT code, with a search for lower electronic states (161 atoms): 59 s on one H100.", "ωB97M-V single points on 4 structures in the DFT code, with a search for lower electronic states (161 atoms): 153 s on one H100.", "r²SCAN+rVV10 force constants by finite differences in the DFT code, 6 runs (159 to 161 atoms): 964 to 1,455 s each on 16 vCPUs (AMD EPYC 9755, Intel Xeon 6975P-C).", "r²SCAN+rVV10 force constants by finite differences in the DFT code (2 atoms): 26 s on 8 vCPUs (AMD EPYC).", "HSE06-D3(BJ) single point, with a search for lower electronic states (161 atoms): 342 s on 16 vCPUs (AMD EPYC).", "ωB97M-V single point, with a search for lower electronic states (161 atoms): 745 s on 16 vCPUs (AMD EPYC)."]}